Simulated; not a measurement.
{"material": "amorphous P₀.₈La₀.₂O₂.₃ on monolayer MoS₂", "family": "amorphous insulators on monolayer channels", "design": {"channel": "MoS2", "host": "P", "guest": "La", "share": 0.2, "nitrogen": 0}, "what": "one periodic stack of amorphous P₀.₈La₀.₂O₂.₃ and monolayer MoS₂, with two interfaces", "formula": "La7Mo12H8O87P29S24", "method": "A stack is periodic, with one perfect trigonal prismatic sheet of 12 formula units between the two faces of a film of the insulator. The film was melted and quenched alone by the learned potential PET-MAD, with every mass set to 25 u, and four hydrogens on each face, which extra anions balance (two H₂O in an oxide). Restraints kept it within 21 Å, the anions apart, and each hydrogen on an anion near its face. That potential, with D3's dispersion, laid the sheet on the film and set the stack's height. Then r²SCAN+rVV10 relaxed its atoms for up to about eight steps at Γ, and r²SCAN at one other k-point lined up the sheet and the film's middle by the potentials at their atoms. The insulator's edges are medians over 6 cells of the glass alone, which PET-MAD quenched and r²SCAN relaxed. They are from PBE0 with 1/ε∞ of exact exchange, in one snapshot of PET-MAD's zero-point and 300 K vibrations. The sheet is cut from the 2H crystal, as r²SCAN+rVV10 relaxes that. Its edges are the free sheet's in HSE06, each moved as spin–orbit coupling moves r²SCAN's. The code is our DFT code, but for the crystal, the spin–orbit shifts and the glass's ε∞, which are VASP's.", "check_against_measurements": {"summary": "This method failed its check, against 20 barriers for holes by photoemission on MoS₂ and WS₂ of one or more layers. A change of insulator was 1.31 eV off (root mean square), where 0.5 was allowed and predicting no change gives 1.28. The values were 1.0 eV off, and the worst, one each of TiO₂ and ZnO, 2.5 eV. Three changes of channel on silica were 0.95 eV off, against 0.57. Six conduction edges by internal photoemission were from 0.4 eV too low to 1.4 eV too high. These figures are from before hydrogen was tethered to the anions in the melt. The channel's gap, which the barrier for electrons subtracts, is unchecked, as are the density, the permittivity and the bonds.", "properties": {}}, "caveats": ["The barriers rest on the dipoles of the film's faces, which the potential and the assumed amount of hydrogen set, and the standard errors leave that out. The potential feels no long-range field, and nothing keeps a film unpolarised. So a stack's barriers are for the film's middle, between faces whose own can differ by 2 eV. An insulator that is grown on a sheet may meet it quite differently, and its screening of the sheet's gap isn't included.", "A stack has a gap if r²SCAN gives it over 0.3 eV at its one k-point. The others are averaged in, and the mean is unsound if they are the majority.", "By our own rule, a cell is partly crystallised if its cations' strongest Bragg peak is over half a perfect crystal's. Glassy ones have 0.15 to 0.4 of it, and some lie between.", "The hybrid's gaps of these glasses can miss those of real films by about 2 eV either way. Silica's is 9.9 eV against a measured 8.9 (Afanas'ev and Stesmans, 2000).", "The quick quench leaves defects in some films, such as molecules of water, or silicon with under four anions."], "this_stack": {"electron_barrier_ev": 4.638, "hole_barrier_ev": 2.302, "r2scan_gap_at_one_k_point_ev": 0.068}, "mean_of_all_stacks": {"electron_barrier_ev": 3.267, "hole_barrier_ev": 3.674, "percent_with_a_gap": 68.75}, "partly_crystallised": false, "strongest_bragg_peak_of_the_cations": 0.204, "closest_pair_across_without_hydrogen": {"atoms": "S–O", "angstrom": 2.77}, "hydrogens_on_no_anion": 0, "oxygens_with_two_or_more_hydrogens": 1, "quench_ps": 15.3, "structure_from_learned_potential": {"lattice_angstrom": [[11.0, 0.0, 0.0], [-5.5, 9.526, 0.0], [0.0, 0.0, 27.335]], "sites_fractional": [["Mo", 0.1617, 0.675, 0.0579], ["S", 0.828, 0.3418, 0.0017], ["S", 0.8298, 0.3434, 0.1157], ["Mo", 0.3287, 0.0082, 0.0583], ["S", 0.9943, 0.6744, 0.0012], ["S", 0.9948, 0.6748, 0.1149], ["Mo", 0.1616, 0.1743, 0.0583], ["S", 0.8263, 0.84, 0.0019], ["S", 0.8288, 0.8417, 0.1155], ["Mo", 0.3283, 0.5073, 0.0589], ["S", 0.995, 0.1748, 0.0014], ["S", 0.9945, 0.175, 0.1148], ["Mo", 0.4951, 0.8418, 0.0587], ["S", 0.1633, 0.5082, 0.0015], ["S", 0.1613, 0.509, 0.115], ["Mo", 0.4953, 0.3421, 0.0583], ["S", 0.1618, 0.0078, 0.0014], ["S", 0.1618, 0.0074, 0.1151], ["Mo", 0.6614, 0.6736, 0.059], ["S", 0.3285, 0.3415, 0.0016], ["S", 0.3279, 0.3402, 0.1154], ["Mo", 0.8282, 0.0079, 0.0584], ["S", 0.4949, 0.6739, 0.0023], ["S", 0.4948, 0.675, 0.1158], ["Mo", 0.662, 0.1764, 0.0594], ["S", 0.3294, 0.8423, 0.0013], ["S", 0.3281, 0.8414, 0.115], ["Mo", 0.828, 0.5083, 0.0584], ["S", 0.4961, 0.1757, 0.0016], ["S", 0.4937, 0.1762, 0.1152], ["Mo", 0.9946, 0.8406, 0.0582], ["S", 0.6619, 0.5085, 0.0016], ["S", 0.6617, 0.5073, 0.1156], ["Mo", 0.9952, 0.3419, 0.0582], ["S", 0.6623, 0.0116, 0.0029], ["S", 0.6624, 0.0081, 0.1153], ["O", 0.5062, 0.2105, 0.4846], ["O", 0.3743, 0.4556, 0.2298], ["O", 0.6131, 0.4766, 0.4789], ["O", 0.6681, 0.1138, 0.5008], ["P", 0.0195, 0.5017, 0.719], ["O", 0.9505, 0.9072, 0.8971], ["O", 0.3476, 0.7393, 0.8889], ["O", 0.2199, 0.5753, 0.3628], ["P", 0.1598, 0.8464, 0.2625], ["P", 0.9644, 0.8191, 0.5219], ["P", 0.6544, 0.9718, 0.8686], ["O", 0.7041, 0.3754, 0.5413], ["P", 0.6143, 0.5732, 0.8416], ["P", 0.6389, 0.3669, 0.2774], ["O", 0.0233, 0.9887, 0.7367], ["O", 0.9817, 0.4843, 0.4828], ["O", 0.6257, 0.2699, 0.2319], ["O", 0.2212, 0.1413, 0.5136], ["O", 0.9, 0.1953, 0.6725], ["O", 0.0276, 0.3041, 0.8374], ["O", 0.2674, 0.6832, 0.6043], ["O", 0.8673, 0.3953, 0.6966], ["O", 0.3071, 0.3726, 0.7866], ["O", 0.2814, 0.724, 0.8016], ["O", 0.7889, 0.031, 0.2977], ["P", 0.0044, 0.6196, 0.4638], ["P", 0.5133, 0.0627, 0.4958], ["O", 0.047, 0.4119, 0.7572], ["O", 0.1578, 0.7596, 0.2185], ["O", 0.206, 0.4061, 0.2972], ["O", 0.9812, 0.372, 0.331], ["P", 0.3687, 0.8251, 0.8428], ["O", 0.8157, 0.3137, 0.8028], ["O", 0.4945, 0.2709, 0.3043], ["O", 0.8049, 0.9323, 0.6699], ["O", 0.1264, 0.5315, 0.6775], ["La", 0.7769, 0.8938, 0.762], ["O", 0.2477, 0.0121, 0.2518], ["La", 0.2704, 0.9101, 0.608], ["O", 0.0184, 0.8566, 0.2635], ["P", 0.1396, 0.4314, 0.3434], ["P", 0.1183, 0.5932, 0.6211], ["O", 0.3412, 0.283, 0.3668], ["O", 0.8033, 0.7143, 0.5116], ["La", 0.2594, 0.5057, 0.8404], ["P", 0.6154, 0.1183, 0.2321], ["P", 0.5271, 0.997, 0.7103], ["O", 0.503, 0.0212, 0.1999], ["P", 0.7348, 0.623, 0.4614], ["O", 0.238, 0.5877, 0.2337], ["O", 0.668, 0.1616, 0.708], ["O", 0.7544, 0.6705, 0.8756], ["O", 0.4543, 0.3479, 0.5444], ["O", 0.7418, 0.247, 0.6208], ["P", 0.1275, 0.0683, 0.6967], ["O", 0.8577, 0.599, 0.443], ["O", 0.5868, 0.9078, 0.7267], ["P", 0.9312, 0.279, 0.7945], ["O", 0.1989, 0.9848, 0.685], ["O", 0.0569, 0.6874, 0.6307], ["O", 0.7668, 0.1496, 0.2214], ["P", 0.9161, 0.776, 0.8643], ["O", 0.5323, 0.884, 0.8283], ["O", 0.6395, 0.6554, 0.7944], ["O", 0.5855, 0.074, 0.2881], ["O", 0.1207, 0.3253, 0.2115], ["O", 0.7836, 0.9768, 0.8481], ["O", 0.6105, 0.4328, 0.8391], ["P", 0.6779, 0.0374, 0.326], ["O", 0.0348, 0.7285, 0.5092], ["O", 0.0581, 0.1008, 0.6519], ["O", 0.3027, 0.1444, 0.5981], ["O", 0.3438, 0.9486, 0.8445], ["O", 0.9349, 0.8222, 0.8106], ["O", 0.6606, 0.503, 0.2626], ["O", 0.2802, 0.129, 0.7937], ["O", 0.0265, 0.4596, 0.5932], ["O", 0.442, 0.0182, 0.75], ["P", 0.2494, 0.294, 0.4081], ["O", 0.6072, 0.8718, 0.9141], ["P", 0.1084, 0.0299, 0.2633], ["O", 0.0242, 0.6274, 0.7405], ["O", 0.7461, 0.1748, 0.3612], ["O", 0.237, 0.221, 0.7134], ["P", 0.4541, 0.2284, 0.3612], ["O", 0.8802, 0.0845, 0.5907], ["P", 0.7894, 0.2461, 0.6708], ["O", 0.0729, 0.0804, 0.216], ["P", 0.0912, 0.1031, 0.4813], ["O", 0.4596, 0.9665, 0.661], ["O", 0.0689, 0.5207, 0.8889], ["O", 0.5699, 0.918, 0.3553], ["La", 0.566, 0.2142, 0.8103], ["O", 0.5813, 0.3127, 0.3904], ["O", 0.4884, 0.5606, 0.8695], ["O", 0.1362, 0.3166, 0.3798], ["La", 0.8765, 0.2758, 0.5426], ["O", 0.0072, 0.8816, 0.5703], ["O", 0.1142, 0.0997, 0.309], ["P", 0.8269, 0.3431, 0.3585], ["O", 0.7638, 0.3695, 0.3072], ["P", 0.2931, 0.2428, 0.5631], ["O", 0.8861, 0.1455, 0.767], ["O", 0.1148, 0.702, 0.4273], ["O", 0.6908, 0.6927, 0.427], ["O", 0.1958, 0.8035, 0.3092], ["O", 0.3216, 0.3912, 0.4478], ["O", 0.0004, 0.1616, 0.4926], ["P", 0.3332, 0.2637, 0.7629], ["O", 0.2228, 0.3226, 0.5724], ["P", 0.576, 0.3479, 0.5151], ["O", 0.4826, 0.3119, 0.7485], ["O", 0.3713, 0.072, 0.3636], ["O", 0.0117, 0.7222, 0.8775], ["O", 0.4435, 0.9718, 0.4517], ["La", 0.1673, 0.8778, 0.7752], ["O", 0.6533, 0.106, 0.8761], ["P", 0.8984, 0.0636, 0.6431], ["La", 0.3324, 0.842, 0.3819], ["O", 0.1506, 0.1344, 0.4269], ["O", 0.0098, 0.9341, 0.4793], ["P", 0.2294, 0.4492, 0.2392], ["O", 0.4279, 0.0031, 0.5417], ["H", 0.7997, 0.1083, 0.2484], ["H", 0.4552, 0.5187, 0.2492], ["H", 0.1892, 0.6856, 0.2248], ["H", 0.0933, 0.1861, 0.2162], ["H", 0.9831, 0.437, 0.8797], ["H", 0.5031, 0.8068, 0.9128], ["H", 0.049, 0.5992, 0.8877], ["H", 0.8966, 0.9508, 0.8849]]}, "structure_after_r2scan": {"lattice_angstrom": [[11.0, 0.0, 0.0], [-5.5, 9.526, 0.0], [0.0, 0.0, 27.335]], "sites_fractional": [["Mo", 0.1532, 0.6753, 0.0572], ["S", 0.8203, 0.3412, 0.001], ["S", 0.8215, 0.3428, 0.115], ["Mo", 0.3203, 0.0073, 0.0575], ["S", 0.9863, 0.6746, 0.0005], ["S", 0.9869, 0.6752, 0.1142], ["Mo", 0.1522, 0.1737, 0.0576], ["S", 0.8181, 0.84, 0.0012], ["S", 0.8205, 0.8416, 0.1148], ["Mo", 0.3199, 0.5071, 0.0585], ["S", 0.9869, 0.175, 0.0004], ["S", 0.9861, 0.1744, 0.1141], ["Mo", 0.4878, 0.843, 0.0579], ["S", 0.155, 0.5085, 0.001], ["S", 0.1531, 0.509, 0.1145], ["Mo", 0.4872, 0.3423, 0.0576], ["S", 0.1535, 0.0078, 0.0004], ["S", 0.1533, 0.007, 0.1142], ["Mo", 0.6524, 0.6743, 0.0581], ["S", 0.3199, 0.3416, 0.0009], ["S", 0.319, 0.3394, 0.1145], ["Mo", 0.8201, 0.0075, 0.0574], ["S", 0.4856, 0.6737, 0.0018], ["S", 0.4866, 0.6752, 0.1153], ["Mo", 0.6531, 0.1757, 0.0586], ["S", 0.321, 0.8421, 0.0004], ["S", 0.3203, 0.8414, 0.1142], ["Mo", 0.8205, 0.5078, 0.0576], ["S", 0.4875, 0.1753, 0.0008], ["S", 0.4855, 0.1751, 0.1143], ["Mo", 0.9867, 0.8417, 0.0573], ["S", 0.6535, 0.5086, 0.0008], ["S", 0.6537, 0.5079, 0.1147], ["Mo", 0.9881, 0.3426, 0.0577], ["S", 0.6539, 0.0114, 0.0019], ["S", 0.6544, 0.0082, 0.1144], ["O", 0.5113, 0.2176, 0.4846], ["O", 0.3793, 0.4558, 0.2264], ["O", 0.6184, 0.4834, 0.48], ["O", 0.6682, 0.1163, 0.5026], ["P", 0.0149, 0.4973, 0.7211], ["O", 0.9451, 0.9034, 0.8986], ["O", 0.3419, 0.7341, 0.8911], ["O", 0.2231, 0.5763, 0.36], ["P", 0.1696, 0.8536, 0.261], ["P", 0.9751, 0.8237, 0.5214], ["P", 0.6504, 0.9649, 0.8702], ["O", 0.7107, 0.3809, 0.5416], ["P", 0.6095, 0.5676, 0.8441], ["P", 0.6428, 0.3672, 0.2758], ["O", 0.0237, 0.986, 0.738], ["O", 0.9925, 0.4871, 0.4847], ["O", 0.6263, 0.2679, 0.2304], ["O", 0.2307, 0.1493, 0.5142], ["O", 0.9022, 0.1965, 0.6736], ["O", 0.0273, 0.2959, 0.8381], ["O", 0.2693, 0.6807, 0.6076], ["O", 0.864, 0.3924, 0.6978], ["O", 0.3098, 0.3716, 0.7873], ["O", 0.2762, 0.7217, 0.8036], ["O", 0.7903, 0.0291, 0.2954], ["P", 0.0114, 0.6195, 0.4641], ["P", 0.5146, 0.0682, 0.4957], ["O", 0.0435, 0.4075, 0.7589], ["O", 0.1635, 0.7648, 0.2168], ["O", 0.2145, 0.41, 0.2945], ["O", 0.9872, 0.3722, 0.3273], ["P", 0.3632, 0.821, 0.8454], ["O", 0.8139, 0.3066, 0.8057], ["O", 0.5009, 0.2737, 0.3039], ["O", 0.8054, 0.9337, 0.6706], ["O", 0.1243, 0.5294, 0.68], ["La", 0.7744, 0.8857, 0.7617], ["O", 0.2568, 0.0189, 0.2496], ["La", 0.275, 0.9171, 0.6085], ["O", 0.0286, 0.8642, 0.2628], ["P", 0.145, 0.4323, 0.3407], ["P", 0.1195, 0.5917, 0.624], ["O", 0.3513, 0.2884, 0.3675], ["O", 0.8141, 0.7201, 0.511], ["La", 0.2554, 0.5011, 0.84], ["P", 0.6158, 0.1168, 0.2307], ["P", 0.5263, 0.9937, 0.7117], ["O", 0.5032, 0.0198, 0.1982], ["P", 0.7435, 0.6264, 0.4615], ["O", 0.2453, 0.5907, 0.2305], ["O", 0.6669, 0.1575, 0.7087], ["O", 0.7501, 0.6647, 0.878], ["O", 0.4614, 0.3537, 0.5458], ["O", 0.7415, 0.2435, 0.6213], ["P", 0.1281, 0.0663, 0.6979], ["O", 0.8622, 0.5944, 0.4446], ["O", 0.5845, 0.9036, 0.7286], ["P", 0.9287, 0.2716, 0.7959], ["O", 0.1988, 0.9826, 0.6855], ["O", 0.0609, 0.689, 0.6324], ["O", 0.7667, 0.1468, 0.2194], ["P", 0.9111, 0.7711, 0.8662], ["O", 0.5264, 0.8794, 0.8307], ["O", 0.6347, 0.6489, 0.7969], ["O", 0.5873, 0.0732, 0.2866], ["O", 0.126, 0.3285, 0.209], ["O", 0.7784, 0.9701, 0.8485], ["O", 0.6045, 0.4266, 0.842], ["P", 0.682, 0.0387, 0.3245], ["O", 0.0449, 0.7332, 0.5082], ["O", 0.0596, 0.1001, 0.6532], ["O", 0.3083, 0.1508, 0.5996], ["O", 0.3394, 0.9451, 0.8471], ["O", 0.9298, 0.8155, 0.8123], ["O", 0.6629, 0.5018, 0.2595], ["O", 0.2799, 0.1269, 0.7949], ["O", 0.027, 0.46, 0.5957], ["O", 0.4405, 0.0146, 0.7512], ["P", 0.2567, 0.3, 0.4074], ["O", 0.6044, 0.8623, 0.9154], ["P", 0.1181, 0.0377, 0.2616], ["O", 0.0185, 0.6226, 0.7425], ["O", 0.7521, 0.1778, 0.3584], ["O", 0.2382, 0.2188, 0.7146], ["P", 0.4622, 0.2315, 0.3612], ["O", 0.8848, 0.0872, 0.5915], ["P", 0.7882, 0.243, 0.6716], ["O", 0.0803, 0.0869, 0.2146], ["P", 0.1004, 0.1092, 0.4818], ["O", 0.4591, 0.9624, 0.6622], ["O", 0.0589, 0.5117, 0.8903], ["O", 0.5754, 0.9217, 0.355], ["La", 0.5638, 0.2087, 0.8123], ["O", 0.5911, 0.3156, 0.3897], ["O", 0.4836, 0.5556, 0.8722], ["O", 0.1431, 0.3185, 0.3771], ["La", 0.8794, 0.2755, 0.5428], ["O", 0.018, 0.8847, 0.57], ["O", 0.1258, 0.1083, 0.3073], ["P", 0.8352, 0.3467, 0.3557], ["O", 0.7704, 0.3722, 0.3044], ["P", 0.3002, 0.2494, 0.5642], ["O", 0.8818, 0.1396, 0.7676], ["O", 0.1184, 0.6995, 0.4261], ["O", 0.7027, 0.6962, 0.426], ["O", 0.2076, 0.8107, 0.3072], ["O", 0.3251, 0.4007, 0.4466], ["O", 0.0074, 0.1647, 0.4934], ["P", 0.3347, 0.2613, 0.764], ["O", 0.2298, 0.3294, 0.5734], ["P", 0.5823, 0.3543, 0.5157], ["O", 0.4838, 0.3085, 0.7496], ["O", 0.3781, 0.0752, 0.3633], ["O", 0.0076, 0.719, 0.8804], ["O", 0.4475, 0.9795, 0.4509], ["La", 0.1639, 0.8743, 0.7772], ["O", 0.6508, 0.0991, 0.8799], ["P", 0.9005, 0.0649, 0.6441], ["La", 0.3382, 0.8429, 0.3824], ["O", 0.1593, 0.1415, 0.4272], ["O", 0.0215, 0.9402, 0.4793], ["P", 0.2364, 0.4524, 0.2368], ["O", 0.4241, 0.0065, 0.5405], ["H", 0.7992, 0.1046, 0.2464], ["H", 0.4611, 0.5137, 0.2464], ["H", 0.1953, 0.692, 0.2232], ["H", 0.1006, 0.195, 0.2145], ["H", 0.9727, 0.4301, 0.8799], ["H", 0.5006, 0.7965, 0.9135], ["H", 0.0412, 0.5918, 0.8889], ["H", 0.8915, 0.9465, 0.8855]]}, "definitions": "The barrier for holes is the channel's valence edge less the insulator's, and that for electrons is the insulator's conduction edge less the channel's. By our own rule, the glass's valence edge passes over one filled level for every 20 anions, which in oxides usually puts it 0.2 to 0.7 eV under the highest, and with nitrogen can put it further. Its conduction edge passes over up to as many empty levels that are spread over fewer than ten atoms.", "run_times": ["r²SCAN and HSE06 on the channel in our DFT code, 2 runs (3 to 12 atoms): 8 to 30 s each on 16 vCPUs (AMD EPYC, Intel Xeon).", "melt, quench and vibrations of the glass with PET-MAD, 6 runs (99 atoms): 812 to 2,364 s each on 4 vCPUs (AMD EPYC, Intel Xeon).", "r²SCAN relaxation of the glass in our DFT code, 6 runs (99 atoms): 220 to 445 s each on 16 vCPUs (AMD EPYC).", "levels of the glass in our DFT code, once with HSE06 and twice with dielectric-dependent PBE0, 6 runs (99 atoms): 234 to 857 s each on 16 vCPUs (AMD EPYC, Intel Xeon).", "melt and quench of the film with PET-MAD, 16 runs (131 atoms): 2,027 to 2,880 s each on 4 vCPUs (AMD EPYC).", "relaxation of the sheet on the film with PET-MAD and D3, 16 runs (167 atoms): 329 to 934 s each on 4 vCPUs (AMD EPYC).", "r²SCAN+rVV10 relaxation of the stack in our DFT code, 16 runs (167 atoms): 73 to 300 s each on 16 vCPUs (AMD EPYC, Intel Xeon)."]}